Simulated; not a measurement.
{"what": "The passage of one Kr atom from the gas through monolayer h-BN with a triangular nine-atom hole (six B and three N) whose 9 rim atoms each carry one H.", "series": ["Gases through monolayer h-BN with a triangular nine-atom hole (six B and three N) whose 9 rim atoms each carry one H (the gas changes)", "Kr through openings in monolayer h-BN (the opening changes)"], "method": "Plane-wave PAW DFT in VASP 6.6.1, with Gaussian smearing of 0.01 eV, and a correction of the energy for the cell's dipole. Structures, and every value that names no other method, are from r²SCAN+rVV10 on Γ alone, at its own lattice constant. Structures, paths and vibrations are on quicker settings (450 eV, coarser grids and softer datasets), and the values under energies are single points at 500 eV. At each minimum and top the next lower total moment was tried too. So was the next higher, if the free guest and the empty sheet have that much, if moments were opposed, or if the gap for turning a spin was under 1.2 eV. Where a low-lying state had two or more unpaired electrons on separate atoms, one start with those opposed was tried as well. The values of HSE06+D3(BJ), rev-vdW-DF2, RPBE+D3(0) are single points at those structures, from r²SCAN+rVV10's lowest spin state and any of another total within 0.4 eV, and not their own minima or saddles. D3 is added by the library dftd3, with no three-body term. The periodic cell is neutral, with one guest, and the sheet free-standing, with no substrate or field. Spin is collinear, with no spin–orbit coupling. Energies are static, with no zero-point or thermal terms, except where they say so.", "search": "The learned potential PET-MAD-S 1.6 proposed the structures. It relaxed the gas from 36 random places and turns within the sheet, each at a fixed height and within 3.1 Å of the defect's middle, and from ten above it. From 1 of the lowest of those in which the gas and the sheet stayed whole, it pulled the gas out to both sides, which gave 1 whole way through. r²SCAN+rVV10 followed the lowest from end to end, by our own optimiser: each image was relaxed across the path, with a spring to its proposed place, and the saddles of any highest humps were then converged with no spring. A saddle's order was tested only in the gas's own vibrations. Minima were relaxed in r²SCAN+rVV10 with every atom free and the cell fixed. No way was tried on which the gas comes out in pieces or changes atoms with the sheet, and reactions weren't searched for, so a lower route or minimum may exist.", "lab_check": "This kind missed four of its five marks against measurements, in r²SCAN+rVV10, one of them only for want of two rates. The barriers out of bilayer silica's cage for Ar, Kr and Xe are 1% under, 11% over and 22% over those that we infer from release temperatures on Ru (Zhong et al., Adv. Funct. Mater. 29, 1806583), so their rise from Ar to Xe is 57% too steep. Ten wells on graphene are 19% deeper in all than values scaled from graphite's, and neon's twice as deep. Three wells' heights are within 4%. Of twelve measured limits on rates through perfect sheets, ten are met, and for two we have no rate. We found no measured barrier for a known vacancy, boundary or hole, so those are unchecked.", "known_errors": "The search can miss a lower path or minimum. Eight random cases were searched again, harder and from another seed: seven gave the same within 2 meV, and one a top 16% higher. In cells 1.8 times as large, three cases on graphene and h-BN had tops and wells within 7%. The other functionals are at the main one's lattice constant, so part of their spread is strain. In graphene and h-BN, RPBE gains about 0.8 eV for each Å by which the sheet's bonds lengthen in all, which can be most of a low barrier, and rev-vdW-DF2 a third of that. On the chalcogenides that turns the relaxations' noise into up to 0.01 eV, or all of helium's well. ", "definitions": "Energies count from the free, relaxed gas and the empty sheet, unless they say otherwise. The path runs from above the sheet to below it. A height is that of the gas's centre of mass over the sheet's middle plane, as that lies about the opening. A well is a minimum in which the gas is whole, and none of its atoms lies within 1.2 times their covalent radii's sum of one of the sheet's. A minimum that fails that test counts as bonded, but for a noble gas's. The energy that is simply called the well's is that of the lowest before the path's first hump, or where the faces are alike, of any deeper one after its last, whose mirror image would come first. One within the opening is any between the first and last humps, and can lie outside the sheet. The contacts are the shortest, and the tightest for the atoms' covalent radii, and needn't be whole shells. An element's widening is the mean move, away from the gas and within the sheet's plane, of its atom that is nearest to the gas and any up to 0.3 Å further.", "empty_sheet": {"cell": "B42N45H9", "lattice_constant_A": 2.498, "faces_are_alike": true, "widest_straight_channel_radius_to_the_nuclei_A": 2.01, "buckling_A": 2.07, "cell_moment_muB": 0, "gap_between_the_cells_levels_at_Γ_eV": {"r²SCAN+rVV10": 4.73, "HSE06+D3(BJ)": 5.16}, "about": "This is the lowest form that was found from starts near the plain cut. One whose atoms have hopped to other sites could be lower.", "largest_move_as_the_opening_relaxed_A": 2.0}, "free_gas": {"moment_muB": 0}, "energies": {"top_over_the_free_gas_eV": {"r²SCAN+rVV10": 0.154, "HSE06+D3(BJ)": 0.186, "rev-vdW-DF2": 0.168, "RPBE+D3(0)": 0.141}, "well_over_the_free_gas_eV": {"r²SCAN+rVV10": -0.157, "HSE06+D3(BJ)": -0.172, "rev-vdW-DF2": -0.15, "RPBE+D3(0)": -0.164}, "top_over_the_well_eV": {"r²SCAN+rVV10": 0.31, "HSE06+D3(BJ)": 0.36, "rev-vdW-DF2": 0.32, "RPBE+D3(0)": 0.3}}, "agreement": {"top_over_the_free_gas": "The 4 functionals span 0.045 eV (29% of r²SCAN+rVV10's value), and agree on the sign.", "well_over_the_free_gas": "The 4 functionals span 0.022 eV (14% of r²SCAN+rVV10's value), and agree on the sign.", "note": "At the top the sheet's bonds are 0.10 Å longer in all than when it is empty. By a fit across our cases, that alone lowers RPBE+D3(0)'s value by about 0.1 eV, as the sheet isn't at its own lattice constant, so the spread here isn't that of the fully relaxed methods."}, "the_gas's_vibrations_per_cm": {"about": "Harmonic, with the sheet held still, and negative where imaginary. Those under about 100 are within the noise.", "at_the_top": [78, 93], "along_the_path": 3}, "what_zero_point_energy_would_add_to_the_top_eV": 0.011, "rates": {"about": "Passages a second through one opening, from the gas at 1 bar, by harmonic transition-state theory with no tunnelling: the prefactor times exp(−top/kT). The prefactor has the ideal gas's free energy, and its vibrations and zero-point energy, free and at the top, with the sheet held still and soft or imaginary modes taken as at least 50 cm⁻¹. It counts one saddle, however many alike there are, and assumes that the opening is empty, so it's rough, by a factor of ten or more. A method whose rate would exceed that at which the gas arrives at the channel is left out.", "at_25_C": {"the_gas's_entropy_J_per_mol_K": 164, "log10_of_arrivals_per_s": 8.3, "log10_of_the_prefactor_per_s": 6.1, "log10_of_the_rate_per_s": {"r²SCAN+rVV10": 3.5, "HSE06+D3(BJ)": 2.9, "rev-vdW-DF2": 3.2, "RPBE+D3(0)": 3.7}, "spread_in_decades": 0.8}, "at_400_C": {"the_gas's_entropy_J_per_mol_K": 181, "log10_of_arrivals_per_s": 8.1, "log10_of_the_prefactor_per_s": 6.3, "log10_of_the_rate_per_s": {"r²SCAN+rVV10": 5.1, "HSE06+D3(BJ)": 4.9, "rev-vdW-DF2": 5.0, "RPBE+D3(0)": 5.2}, "spread_in_decades": 0.3}}, "well_before_the_top": {"height_A": 1.95, "from_the_axis_A": 1.1, "closest_contacts_A": ["Kr to H 2.98", "Kr to H 3.16", "Kr to N 3.61", "Kr to H 3.24", "Kr to H 3.38"], "bader_charge_e": 0.0, "largest_move_of_a_sheet_atom_A": 0.04, "cell_moment_muB": 0, "gap_between_the_cells_levels_at_Γ_eV": {"r²SCAN+rVV10": 4.79, "HSE06+D3(BJ)": 5.28}}, "top_of_the_path": {"height_A": 0.01, "from_the_axis_A": 0.42, "closest_contacts_A": ["Kr to H 2.39", "Kr to H 2.61", "Kr to H 2.62"], "bader_charge_e": 0.01, "widening_A": {"H": 0.1}, "largest_move_of_a_sheet_atom_A": 0.42, "cell_moment_muB": 0, "gap_between_the_cells_levels_at_Γ_eV": {"r²SCAN+rVV10": 4.96, "HSE06+D3(BJ)": 5.42}, "energy_of_deforming_the_sheet_alone_eV": 0.1}, "path": {"about": "In r²SCAN+rVV10 on the quicker settings, with the smearing's entropy. Here energies count from the first image, in which the gas is already near the sheet, at about -0.03 eV from the free gas. The images include the saddles that were climbed. The others are only roughly relaxed, on springs, and can lie a few per cent over those. Of two humps that mirror each other only one was climbed.", "images_height_A": [4.37, 3.85, 3.32, 2.79, 2.27, 1.75, 1.32, 0.85, 0.41, 0.01, -0.46, -0.9, -1.39, -1.8, -2.26, -2.79, -3.32, -3.84, -4.37], "images_eV": [0.0, -0.02, -0.04, -0.08, -0.11, -0.12, -0.07, 0.04, 0.14, 0.18, 0.13, 0.02, -0.08, -0.12, -0.11, -0.08, -0.04, -0.02, 0.0], "saddles": [{"height_A": 0.01, "eV": 0.18}]}, "structures": {"about": "Cartesian positions in Å, from r²SCAN+rVV10, of the guest and then of 30 of the sheet's atoms about its way.", "cell": [[14.99, 8.654, 0.0], [-14.99, 8.654, 0.0], [0.0, 0.0, 14.0]], "empty": ["B 3.84 -0.76 -0.88", "N 5.05 -1.46 -0.52", "N 3.90 0.67 -1.01", "N -2.50 2.95 -0.01", "B -1.25 3.63 0.02", "N 0.00 2.94 0.02", "B 1.25 3.63 0.01", "N 2.50 2.95 0.03", "N -3.78 -3.62 0.42", "B -1.25 -5.03 0.27", "B -2.56 -2.91 0.72", "N -1.32 -3.64 0.64", "B 1.25 -5.03 -0.27", "N 1.32 -3.64 -0.65", "B 2.55 -2.91 -0.72", "N 3.78 -3.62 -0.43", "N 2.63 -1.51 -1.04", "N -5.05 -1.46 0.51", "B -3.84 -0.76 0.88", "N -2.63 -1.51 1.04", "N -3.91 0.66 1.02", "H -0.46 -3.17 0.88", "H -1.78 -1.03 1.28", "H -3.10 1.16 1.38", "H -2.51 1.96 -0.18", "H 0.00 1.93 0.02", "H 2.51 1.96 0.20", "H 3.10 1.16 -1.37", "H 1.78 -1.02 -1.28", "H 0.46 -3.17 -0.88"], "well_before_the_top": ["Kr 1.05 -0.34 1.94", "B 3.84 -0.76 -0.90", "N 5.05 -1.47 -0.53", "N 3.90 0.66 -1.02", "N -2.50 2.95 0.00", "B -1.25 3.63 0.02", "N 0.00 2.94 0.02", "B 1.25 3.63 0.01", "N 2.50 2.95 0.03", "N -3.78 -3.62 0.43", "B -1.25 -5.03 0.26", "B -2.55 -2.91 0.71", "N -1.32 -3.64 0.64", "B 1.25 -5.03 -0.28", "N 1.33 -3.64 -0.66", "B 2.56 -2.92 -0.75", "N 3.79 -3.62 -0.44", "N 2.64 -1.52 -1.08", "N -5.05 -1.46 0.52", "B -3.84 -0.76 0.88", "N -2.63 -1.51 1.03", "N -3.91 0.66 1.02", "H -0.46 -3.17 0.86", "H -1.78 -1.02 1.26", "H -3.10 1.16 1.38", "H -2.51 1.96 -0.17", "H 0.00 1.93 0.02", "H 2.51 1.95 0.19", "H 3.10 1.16 -1.37", "H 1.79 -1.03 -1.31", "H 0.46 -3.17 -0.89"], "top_of_the_path": ["Kr 0.01 -0.42 0.01", "B 3.89 -0.79 -1.05", "N 5.07 -1.47 -0.59", "N 3.94 0.64 -1.16", "N -2.49 2.96 0.13", "B -1.25 3.65 0.07", "N 0.00 2.97 0.00", "B 1.25 3.65 -0.08", "N 2.49 2.96 -0.14", "N -3.80 -3.62 0.48", "B -1.26 -5.01 0.30", "B -2.59 -2.93 0.86", "N -1.34 -3.64 0.72", "B 1.26 -5.01 -0.29", "N 1.34 -3.64 -0.72", "B 2.59 -2.93 -0.86", "N 3.80 -3.62 -0.47", "N 2.71 -1.57 -1.31", "N -5.07 -1.47 0.59", "B -3.89 -0.79 1.05", "N -2.71 -1.57 1.31", "N -3.94 0.64 1.16", "H -0.48 -3.17 0.96", "H -1.90 -1.11 1.67", "H -3.14 1.13 1.55", "H -2.49 1.96 -0.01", "H 0.00 1.97 0.00", "H 2.49 1.96 0.01", "H 3.14 1.13 -1.55", "H 1.90 -1.11 -1.67", "H 0.48 -3.17 -0.96"]}, "run_times": ["r²SCAN+rVV10 relaxations of the perfect sheet's unit in VASP, at eight lattice constants (2 atoms): 412 s on 8 vCPUs (AMD EPYC).", "starting structures, relaxed by the learned potential PET-MAD-S 1.6, 2 runs (96 atoms): 79 to 372 s each on 4 vCPUs (AMD EPYC, Intel Xeon).", "r²SCAN+rVV10 relaxation in VASP, with any trials of other spin states, 9 runs (96 to 97 atoms): 611 to 5,941 s each on 16 vCPUs (AMD EPYC).", "a search for resting places and paths, by the learned potential PET-MAD-S 1.6 (97 atoms): 197 s on 8 vCPUs (Intel Xeon).", "r²SCAN+rVV10 relaxation of one image across its path, in VASP, 19 runs (97 atoms): 189 to 560 s each on 16 vCPUs (AMD EPYC, Intel Xeon).", "r²SCAN+rVV10 search for a saddle in VASP, with the guest's vibrations and any trials of other spin states there (97 atoms): 1,591 s on 16 vCPUs (AMD EPYC).", "single points in VASP, with any trials of other spin states, by r²SCAN+rVV10, rev-vdW-DF2, RPBE+D3(0), 3 runs (96 to 97 atoms): 693 to 1,095 s each on 16 vCPUs (AMD EPYC, Intel Xeon).", "single points in VASP, with any trials of other spin states, by r²SCAN+rVV10, HSE06+D3(BJ), 3 runs (96 to 97 atoms): 510 to 663 s each on 32 vCPUs (AMD EPYC, Intel Xeon).", "single points in VASP, with any trials of other spin states, by r²SCAN+rVV10 (96 atoms): 396 s on 16 vCPUs (AMD EPYC).", "single points in VASP, with any trials of other spin states, by r²SCAN+rVV10, rev-vdW-DF2, RPBE+D3(0) (1 atoms): 149 s on 8 vCPUs (AMD EPYC).", "single points in VASP, with any trials of other spin states, by r²SCAN+rVV10, HSE06+D3(BJ) (1 atoms): 102 s on 8 vCPUs (AMD EPYC).", "single points in VASP, with any trials of other spin states, by r²SCAN+rVV10 (1 atoms): 73 s on 8 vCPUs (AMD EPYC)."]}